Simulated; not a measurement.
{"formula": "Ba2Pt4In3Bi", "space_group": "P-4m2", "property": "electric field gradients and quadrupole couplings", "method": {"name": "r²SCAN", "program": "dft", "known_error": "These runs use's own PAW data, which differ from the ground state's."}, "notes": ["Spin–orbit coupling is left out, which can move the gradients at and beside Pt, In and Bi. In our tests it moved some heavy elements' by next to nothing, and Bi's in Bi₂Se₃ by over half."], "caution": "Some of these results are doubtful; see the notes after them.", "structure": {"cell": {"a": 4.86, "c": 10.581}, "sites": [["Ba", "2g", 0, 0.5, 0.2366], ["Pt", "1a", 0, 0, 0], ["Pt", "1b", 0.5, 0.5, 0], ["Pt", "2g", 0, 0.5, 0.6283], ["In", "1c", 0.5, 0.5, 0.5], ["In", "2g", 0, 0.5, 0.8833], ["Bi", "1d", 0, 0, 0.5]], "relaxed_in": "r²SCAN", "starting_structure": "a calculated one from the Alexandria database"}, "values": {"sites": {"Ba": {"Vzz_1e21_V_per_m2": -1.07, "asymmetry": 0.42, "isotope": "137Ba", "quadrupole_coupling_size_MHz": 6.1, "highest_NQR_line_MHz": 3.14}, "Pt1": {"Vzz_1e21_V_per_m2": 19.8, "asymmetry": 0.0}, "Pt2": {"Vzz_1e21_V_per_m2": 19.9, "asymmetry": 0.0}, "Pt3": {"Vzz_1e21_V_per_m2": 12.7, "asymmetry": 0.54}, "In1": {"Vzz_1e21_V_per_m2": null}, "In2": {"Vzz_1e21_V_per_m2": -6.86, "asymmetry": 0.11, "isotope": "115In", "quadrupole_coupling_size_MHz": 128, "highest_NQR_line_MHz": 21.3}, "Bi": {"Vzz_1e21_V_per_m2": -21.8, "asymmetry": 0.0, "Vzz_axis": "along c", "isotope": "209Bi", "quadrupole_coupling_size_MHz": 222, "highest_NQR_line_MHz": 37.1}}}, "ground_state": {"method": "r²SCAN", "program": "dft", "energy_above_hull_meV_per_atom": 36, "magnetic_order": "none"}, "notes_on_the_results": {"notes": ["The gradients are for atoms at rest. Vzz is the tensor's principal value of largest size. A coupling is the size of eQVzz/h, for the isotope's tabulated quadrupole moment Q (Stone, IAEA, INDC(NDS)-0833, 2021, and for Bi arXiv:2503.19488). A site's number counts its element's sites in the structure's order.", "In 10²¹ V/m², Vzz comes out as −0.77 (asymmetry 0.00) at In1. That isn't given as a value, since it changes much with the k-points.", "By Löwdin's projections in the DFT code, Bi's p orbital along the axis of Vzz holds 1.13 electrons, and the two across it 1.03 each on average. These counts move charge from anions to cations, so they compare only between sites with like neighbours, and to about 0.03 electron. In our tests an imbalance of under 0.2 electron followed the gradient poorly.", "The gradient at Pt1, Pt2 and Pt3 is what is left of large parts that cancel.", "At Ba, Pt1, Pt2, Pt3 and In2, a coarser mesh of k-points may change the gradient by up to a quarter, or by 0.04 × 10²¹ V/m² where it is small.", "We haven't compared a gradient at Pt1, Pt2 and Pt3 with measurement, so the known error doesn't cover it."]}, "run_times": {"this_property": ["r²SCAN single point with electric field gradients (10 atoms, 1,568 k-points): 1.8 min on 4 vCPUs (Intel Xeon).", "r²SCAN single point with electric field gradients on a coarser k-mesh as a check (10 atoms, 726 k-points): 83 s on 4 vCPUs (Intel Xeon).", "r²SCAN single point (10 atoms, 384 k-points): 47 s on 4 vCPUs (AMD EPYC).", "Together these used 16 vCPU-minutes."]}}